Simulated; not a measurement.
{"material": "amorphous AlNbO₄ on GaN", "family": "amorphous insulators on GaN and silicon carbide", "design": {"channel": "GaN", "host": "Nb", "guest": "Al", "share": 0.5, "nitrogen": 0}, "what": "one cell of amorphous AlNbO₄", "formula": "Al18Nb18O72", "method": "Quenched from the melt with the learned potential PET-MAD, which also gave the vibrations, and relaxed with its cell in r²SCAN (our DFT code). The gap with vibrations is from one snapshot, so its difference from the gap at rest is noisy. A gap is at Γ. It passes over one filled level for every 20 anions, and up to as many empty ones that are spread over fewer than ten atoms. The number of empty levels that are passed over is 0 in r²SCAN, 0 in HSE06, and in dielectric-dependent PBE0 0 at rest and 1 in the snapshot. So those four gaps may not all end on the same level. With no empty level passed over in each, and the same filled ones, the gaps would be 3.50, 4.60, 5.90 and 5.52 eV. Our DFT code is version 0.2.0, and VASP is version 6.6.1, in our patched build r10. PET-MAD gives forces in two ways, as the gradient of its energy and by a quicker direct prediction, which needn't agree with it. This cell was quenched with the gradient, and the glasses in the method's own check against measurements with the direct forces. The optical permittivity is from r²SCAN in VASP.", "check_against_measurements": {"summary": "Barriers for holes were compared with 18 photoemission values from three groups, mostly of simple oxides on GaN. A change of insulator within one group's values was 0.63 eV off, against 1.03 eV for predicting no change, but among the metal oxides alone it was hardly better than predicting no change. Barriers for electrons failed the same check (1.6 eV off, no better than no change), and oxynitrides, the interface's own dipole and the other properties are unchecked.", "properties": {"barrier for holes": {"bar": "missed, with an error in a change of 0.63 eV, where 0.5 was allowed and predicting no change gives 1.03", "least_change_taken_as_resolved": "0.65 eV"}}, "failed": {"barrier for electrons": "an error in a change of 1.63 eV, against a bar of 0.50 and 1.60 for predicting no change"}}, "known_limit": "Against 12 measured cases on GaN and SiC, ten of this method's conduction edges were within about 0.8 eV, as often high as low. MgO's was about 3 eV too low, and that of an oxide of Al and Ti 1.5 eV too high. So a change in the barrier for electrons between insulators was no better than predicting none.", "caveats": ["By our own rule, a cell is partly crystallised if its cations' strongest Bragg peak is over half a perfect crystal's. Glassy ones have 0.15 to 0.4 of it, and some lie between.", "The hybrid's gaps of these glasses can miss those of real films by about 2 eV either way. Silica's is 9.9 eV against a measured 8.9 (Afanas'ev and Stesmans, 2000), and MgO's barriers on GaN are 2.3 eV for holes and 0.1 for electrons, against a measured 1.2 and 2.8 (Supardan and colleagues, 2019)."], "quench_ps": 13.8, "partly_crystallised": false, "density_g_cm3": 3.407, "optical_permittivity_zz": 3.274, "gap_ev": {"r2scan": 3.496, "hse06": 4.604, "dielectric_dependent_pbe0": 5.901, "dielectric_dependent_pbe0_with_vibrations": 5.849}, "cations": {"Al": {"anions_around": 4.167, "median_bond_angstrom": 1.779}, "Nb": {"anions_around": 5.222, "median_bond_angstrom": 1.927}}, "largest_force_left_ev_angstrom": 0.064, "structure_from_learned_potential": {"lattice_angstrom": [[11.747, 0.0, 0.0], [0.0, 11.747, 0.0], [0.0, 0.0, 11.747]], "sites_fractional": [["Nb", 0.8816, 0.8494, 0.8207], ["O", 0.7111, 0.019, 0.1221], ["O", 0.8015, 0.4185, 0.5755], ["Nb", 0.3538, 0.8335, 0.8158], ["Al", 0.3277, 0.0563, 0.6893], ["Nb", 0.2704, 0.5499, 0.7612], ["O", 0.7422, 0.593, 0.0769], ["Nb", 0.1146, 0.4038, 0.4995], ["Al", 0.2823, 0.2288, 0.3393], ["O", 0.9634, 0.1901, 0.2094], ["Al", 0.7939, 0.5541, 0.6442], ["O", 0.0066, 0.7822, 0.375], ["O", 0.8897, 0.5005, 0.7512], ["Al", 0.9045, 0.3518, 0.7005], ["Al", 0.1085, 0.9861, 0.7189], ["Al", 0.4481, 0.0429, 0.4434], ["Nb", 0.9907, 0.8306, 0.1059], ["O", 0.4629, 0.3515, 0.5714], ["Al", 0.9333, 0.3146, 0.2834], ["O", 0.6791, 0.5869, 0.7342], ["O", 0.7418, 0.8605, 0.731], ["O", 0.8894, 0.4132, 0.1816], ["O", 0.2268, 0.697, 0.2862], ["Nb", 0.3574, 0.2749, 0.892], ["O", 0.3119, 0.093, 0.3976], ["O", 0.8652, 0.5904, 0.3127], ["Al", 0.9955, 0.4866, 0.8601], ["O", 0.209, 0.2697, 0.9382], ["O", 0.342, 0.4103, 0.7999], ["O", 0.8384, 0.9731, 0.9027], ["O", 0.0685, 0.5658, 0.4823], ["O", 0.1097, 0.9032, 0.2026], ["O", 0.6665, 0.2297, 0.5635], ["O", 0.5167, 0.7759, 0.7656], ["Nb", 0.5539, 0.0811, 0.0511], ["O", 0.0044, 0.8275, 0.9534], ["O", 0.4937, 0.9132, 0.4808], ["O", 0.8407, 0.7937, 0.1685], ["O", 0.5485, 0.1298, 0.3715], ["Al", 0.3864, 0.4797, 0.5569], ["O", 0.2103, 0.8889, 0.4331], ["O", 0.843, 0.0091, 0.3443], ["O", 0.6411, 0.0713, 0.7062], ["O", 0.4331, 0.1525, 0.9688], ["Nb", 0.078, 0.0863, 0.1905], ["O", 0.8533, 0.2506, 0.3974], ["O", 0.0202, 0.336, 0.6033], ["O", 0.9169, 0.5283, 0.9777], ["O", 0.4721, 0.7335, 0.3315], ["Al", 0.9148, 0.1075, 0.4324], ["O", 0.2322, 0.3075, 0.456], ["O", 0.3343, 0.5892, 0.922], ["Al", 0.147, 0.8171, 0.3276], ["O", 0.7001, 0.1557, 0.9574], ["O", 0.5896, 0.2223, 0.1441], ["Nb", 0.5499, 0.2616, 0.2893], ["O", 0.3994, 0.3047, 0.2876], ["O", 0.73, 0.4084, 0.9038], ["O", 0.4343, 0.5728, 0.6631], ["O", 0.853, 0.6614, 0.5603], ["O", 0.1949, 0.1833, 0.2284], ["O", 0.3607, 0.8241, 0.961], ["Al", 0.7027, 0.2672, 0.8618], ["O", 0.0121, 0.6681, 0.1374], ["O", 0.5996, 0.7005, 0.538], ["O", 0.5656, 0.2786, 0.7916], ["O", 0.041, 0.3797, 0.3618], ["O", 0.3744, 0.5265, 0.4168], ["Nb", 0.4511, 0.5358, 0.0047], ["Nb", 0.8826, 0.5655, 0.1438], ["Nb", 0.0527, 0.1972, 0.9149], ["Nb", 0.5193, 0.2288, 0.6476], ["O", 0.431, 0.1082, 0.5806], ["O", 0.2403, 0.9563, 0.7857], ["Al", 0.8179, 0.0723, 0.0171], ["Nb", 0.6015, 0.9284, 0.7774], ["O", 0.9229, 0.9871, 0.1182], ["Al", 0.762, 0.1383, 0.6473], ["O", 0.8049, 0.2455, 0.7468], ["Al", 0.5574, 0.6601, 0.672], ["O", 0.1116, 0.0945, 0.0367], ["O", 0.9151, 0.1848, 0.9838], ["O", 0.6706, 0.8459, 0.3305], ["Al", 0.1859, 0.029, 0.4583], ["O", 0.8284, 0.7029, 0.8676], ["O", 0.2407, 0.4821, 0.6072], ["Al", 0.744, 0.3259, 0.4724], ["O", 0.8744, 0.091, 0.5718], ["O", 0.422, 0.5653, 0.1597], ["O", 0.5827, 0.5943, 0.9376], ["O", 0.0527, 0.1025, 0.7944], ["O", 0.2721, 0.7129, 0.7457], ["O", 0.1253, 0.5409, 0.8185], ["O", 0.193, 0.0501, 0.6076], ["Nb", 0.946, 0.6515, 0.4334], ["O", 0.4452, 0.3804, 0.9968], ["O", 0.0017, 0.8821, 0.7197], ["O", 0.0032, 0.3387, 0.8333], ["Nb", 0.368, 0.6296, 0.2988], ["Nb", 0.7693, 0.923, 0.2397], ["Al", 0.5666, 0.7977, 0.4332], ["O", 0.3592, 0.1917, 0.7514], ["O", 0.06, 0.0821, 0.3927], ["O", 0.6491, 0.3636, 0.3638], ["O", 0.4826, 0.0051, 0.1543], ["O", 0.5914, 0.9554, 0.9278], ["O", 0.4407, 0.9683, 0.7453], ["Nb", 0.7446, 0.5644, 0.9084]]}, "structure_after_r2scan": {"lattice_angstrom": [[11.646, 0.018, 0.122], [0.018, 11.851, 0.136], [0.122, 0.136, 11.693]], "sites_fractional": [["Nb", 0.8799, 0.8491, 0.8223], ["O", 0.7096, 0.0174, 0.1247], ["O", 0.8005, 0.4185, 0.5741], ["Nb", 0.3469, 0.8291, 0.8137], ["Al", 0.327, 0.0578, 0.6918], ["Nb", 0.2689, 0.5526, 0.7529], ["O", 0.7439, 0.5918, 0.0771], ["Nb", 0.1189, 0.4008, 0.4955], ["Al", 0.2856, 0.2259, 0.3376], ["O", 0.968, 0.1898, 0.2085], ["Al", 0.7905, 0.5516, 0.6423], ["O", 0.004, 0.7817, 0.3708], ["O", 0.8846, 0.4977, 0.7513], ["Al", 0.9032, 0.3515, 0.6997], ["Al", 0.1061, 0.9878, 0.7202], ["Al", 0.4519, 0.0445, 0.4451], ["Nb", 0.9941, 0.8305, 0.1081], ["O", 0.4659, 0.3523, 0.571], ["Al", 0.9406, 0.3132, 0.2826], ["O", 0.6761, 0.5848, 0.7355], ["O", 0.738, 0.8624, 0.7351], ["O", 0.8952, 0.4123, 0.1809], ["O", 0.2268, 0.7016, 0.2903], ["Nb", 0.3565, 0.2788, 0.8931], ["O", 0.3149, 0.0904, 0.3969], ["O", 0.8658, 0.5863, 0.3126], ["Al", 0.994, 0.484, 0.8559], ["O", 0.2057, 0.2724, 0.9401], ["O", 0.3366, 0.4103, 0.7969], ["O", 0.8353, 0.9707, 0.9047], ["O", 0.0708, 0.5619, 0.4736], ["O", 0.1134, 0.9051, 0.2032], ["O", 0.6683, 0.2298, 0.5654], ["O", 0.5135, 0.7747, 0.7682], ["Nb", 0.5508, 0.0814, 0.0547], ["O", 0.002, 0.8299, 0.9544], ["O", 0.4925, 0.9141, 0.4844], ["O", 0.8432, 0.7942, 0.1728], ["O", 0.5557, 0.1308, 0.3742], ["Al", 0.3899, 0.4799, 0.553], ["O", 0.2062, 0.8882, 0.4394], ["O", 0.8448, 0.0121, 0.3454], ["O", 0.6371, 0.0738, 0.7121], ["O", 0.431, 0.1581, 0.9755], ["Nb", 0.0829, 0.0859, 0.1898], ["O", 0.8586, 0.2502, 0.3996], ["O", 0.0197, 0.3357, 0.6006], ["O", 0.918, 0.5257, 0.9757], ["O", 0.4734, 0.7364, 0.3337], ["Al", 0.9157, 0.1062, 0.4345], ["O", 0.236, 0.3016, 0.4563], ["O", 0.3379, 0.5916, 0.9076], ["Al", 0.147, 0.8207, 0.3313], ["O", 0.6987, 0.1525, 0.9557], ["O", 0.5944, 0.2218, 0.1426], ["Nb", 0.5559, 0.2612, 0.2885], ["O", 0.4039, 0.3031, 0.2861], ["O", 0.7266, 0.4064, 0.9077], ["O", 0.4339, 0.5727, 0.6587], ["O", 0.8549, 0.6588, 0.5598], ["O", 0.2004, 0.1806, 0.2262], ["O", 0.3484, 0.8156, 0.9598], ["Al", 0.6987, 0.2683, 0.8638], ["O", 0.0133, 0.6674, 0.1341], ["O", 0.6014, 0.7021, 0.5397], ["O", 0.5618, 0.2811, 0.7941], ["O", 0.0502, 0.3768, 0.356], ["O", 0.3768, 0.5253, 0.4115], ["Nb", 0.4483, 0.5405, 0.0012], ["Nb", 0.8846, 0.5638, 0.1433], ["Nb", 0.052, 0.197, 0.9135], ["Nb", 0.518, 0.2293, 0.6503], ["O", 0.4319, 0.1107, 0.5811], ["O", 0.2366, 0.9562, 0.7887], ["Al", 0.8167, 0.0697, 0.0165], ["Nb", 0.5969, 0.929, 0.7824], ["O", 0.924, 0.9854, 0.1191], ["Al", 0.7613, 0.1385, 0.6517], ["O", 0.803, 0.2458, 0.7482], ["Al", 0.5559, 0.6612, 0.6745], ["O", 0.1143, 0.093, 0.0342], ["O", 0.9141, 0.1831, 0.9866], ["O", 0.6725, 0.8491, 0.3347], ["Al", 0.1872, 0.0279, 0.4603], ["O", 0.8311, 0.7001, 0.8633], ["O", 0.2418, 0.4806, 0.6014], ["Al", 0.7461, 0.3261, 0.4717], ["O", 0.8743, 0.0884, 0.5758], ["O", 0.4151, 0.5757, 0.1545], ["O", 0.585, 0.5962, 0.9403], ["O", 0.0507, 0.1033, 0.7946], ["O", 0.2675, 0.715, 0.7355], ["O", 0.1216, 0.5431, 0.8108], ["O", 0.1941, 0.0524, 0.6085], ["Nb", 0.9466, 0.6485, 0.4301], ["O", 0.4403, 0.3867, 0.9944], ["O", 0.9999, 0.8841, 0.719], ["O", 0.0018, 0.338, 0.8306], ["Nb", 0.3692, 0.6352, 0.2981], ["Nb", 0.7736, 0.9251, 0.2423], ["Al", 0.5652, 0.7997, 0.4356], ["O", 0.361, 0.1896, 0.7554], ["O", 0.0619, 0.0809, 0.3942], ["O", 0.6538, 0.3631, 0.3609], ["O", 0.4786, 0.012, 0.1656], ["O", 0.582, 0.9554, 0.9335], ["O", 0.4375, 0.9644, 0.7434], ["Nb", 0.7471, 0.5609, 0.9081]]}, "run_times": ["r²SCAN and HSE06 on the channel's crystal in our DFT code (4 atoms): 11 s on 16 vCPUs (Intel Xeon).", "melt and quench of the insulator on the channel with PET-MAD, 10 runs (291 atoms): 1,407 to 2,378 s each on 16 vCPUs (AMD EPYC).", "r²SCAN relaxation of the stack in our DFT code, 10 runs (381 atoms): 387 to 877 s each on 16 vCPUs (AMD EPYC, Intel Xeon).", "melt, quench and vibrations of the glass with PET-MAD, on its energy's gradient, 6 runs (108 atoms): 4,153 to 4,322 s each on 4 vCPUs (AMD EPYC).", "r²SCAN relaxation of the glass in our DFT code, 6 runs (108 atoms): 162 to 330 s each on 16 vCPUs (AMD EPYC, Intel Xeon).", "levels of the glass in our DFT code, once with HSE06 and twice with dielectric-dependent PBE0, 6 runs (108 atoms): 221 to 320 s each on 16 vCPUs (AMD EPYC, Intel Xeon)."]}